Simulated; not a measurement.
{"formula": "Sr2Rh4SbAs3", "space_group": "P-4m2", "property": "Mössbauer parameters", "of": {"nucleus": "121Sb"}, "method": {"name": "r²SCAN", "program": "dft", "known_error": "In our tests its isomer shifts missed 16 measured ones by 0.5 mm/s on average, and its quadrupole couplings missed 83 measured ones of various elements, three of them Sb's, by 10% in the median."}, "notes": ["The parameters are for atoms at rest. Velocities are for the γ ray of 37.13 keV. The coupling is eQVzz, for the ground level's tabulated quadrupole moment Q of −543 mb (Stone, IAEA, INDC(NDS)-0833, 2021).", "The hyperfine field rests on the calculated magnetic order, leaves out its orbital and dipolar parts, and isn't given as a value. At Sb in Pd₂MnSb it was 15% too large (Phys. Rev. C 13, OSTI 7362589).", "The isomer shift is against InSb, from the density at the nucleus by a straight line that is fitted to the measured shifts of 16 sites. In our tests that line put InSb itself at +0.47 mm/s, and not at zero. How well it ranks similar crystals hasn't been tested.", "Spin–orbit coupling is left out, which can move the gradients at and beside Sb. In our tests it moved some heavy elements' by next to nothing, and Bi's in Bi₂Se₃ by over half.", "The gradients are those of the magnetic state, whose order, uneven filling of the orbitals or slight distortion can give a site a gradient or an asymmetry that the structure's symmetry forbids.", "The remaining notes are on the crystal's structure and ground state.", "The magnetic orders were compared without spin–orbit coupling, which is strong on Rh, and can change which is lowest."], "caution": "The crystal's structure or ground state is in some doubt; see the notes after the results.", "values": {"sites": {"Sb": {"isomer_shift_mm_per_s": 0.95, "quadrupole_coupling_mm_per_s": 9.57, "Vzz_1e21_V_per_m2": -21.8, "asymmetry": 0, "Vzz_axis": "along c", "contact_hyperfine_field_T": null}}}, "structure": {"cell": {"a": 4.381, "c": 10.196}, "sites": [["Sr", "2g", 0, 0.5, 0.2464], ["Rh", "1a", 0, 0, 0], ["Rh", "1b", 0.5, 0.5, 0], ["Rh", "2g", 0, 0.5, 0.6317], ["Sb", "1c", 0.5, 0.5, 0.5], ["As", "1d", 0, 0, 0.5], ["As", "2g", 0, 0.5, 0.8753]], "relaxed_in": "r²SCAN", "starting_structure": "a calculated one from the Alexandria database"}, "ground_state": {"method": "r²SCAN", "program": "dft", "energy_above_hull_meV_per_atom": 70, "magnetic_order": "ferromagnetic", "kind_of_order_is_decided_in_this_method": false}, "notes_on_the_results": {"notes": ["At Sb the calculation gives a contact hyperfine field of −0.6 T, counted as positive along the crystal's net spin moment.", "By Löwdin's projections, Sb's valence shell holds 1.48 s and 3.22 p electrons, of which the p orbital along the axis of Vzz holds 1.24 electrons, and the two across it 0.99 each on average. These counts move charge from anions to cations, so they compare only between sites with like neighbours, and to about 0.03 electron. In our tests such counts followed large changes of a gradient, but not always those of about 10%. In a few test crystals an s electron was worth about −19 mm/s of shift, and a p electron +1.", "The remaining notes are on the crystal's structure and ground state.", "The magnetic order is undecided, since the lowest states are too close to rank with confidence. DFT often gives a metal weak moments that the real one lacks, so this one's may not be real."]}, "run_times": {"this_property": ["r²SCAN single point with electric field gradients, 2 runs (10 atoms, spin-polarised): 51 s (968 k-points) and 1.8 min (2,028 k-points) on 16 vCPUs (AMD EPYC).", "r²SCAN single point (10 atoms, 512 k-points, spin-polarised): 37 s on 16 vCPUs (AMD EPYC).", "Together these used 53 vCPU-minutes."]}}